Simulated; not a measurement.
{"formula": "BiO(NO3)", "space_group": "Aem2", "property": "Bader charges", "method": {"name": "r²SCAN+rVV10, with Bader's analysis of the density", "program": "our DFT code", "known_error": "In our tests on over 100 crystals, our DFT code's and VASP's mean charges of an element differed by 0.01 e in the median, and by about 0.3 e at most, in perchlorates, where our DFT code's match a calculation with all the electrons."}, "notes": ["Sites are numbered by element in the order of the structure's list, and are given only where an element's atoms differ by 0.05 e or more.", "A Bader charge is not an oxidation state: in a salt it's usually smaller, and in an alloy it also counts how the atoms share the space.", "Our own script averages the atoms' charges, and gives any maximum of the density on a bond between two like atoms of a non-metal or metalloid to those atoms.", "The values leave out spin–orbit coupling.", "The remaining notes are on the crystal's structure and ground state.", "Without spin–orbit coupling, a wide gap in r²SCAN+rVV10 of an oxide of Bi is typically within about 10% of the measured edge of absorption.", "With spin–orbit coupling a gap in r²SCAN+rVV10 is usually too narrow, so it needn't be nearer the real one than the gap without."], "caution": "The crystal's structure or ground state is in some doubt; see the notes after the results.", "values": {"mean_charges_e": {"Bi": 2.03, "N": 0.9, "O": -0.73}, "charges_of_unlike_sites_e": {"O1": -1.26, "O2": -0.4, "O3": -0.64}, "mean_basin_volumes_Å3": {"Bi": 18.2, "N": 5.5, "O": 13.7}}, "structure": {"cell": {"a": 9.434, "b": 5.762, "c": 5.763}, "sites": [["Bi", "4c", 0.1285, 0.25, 0], ["N", "4c", 0.3586, 0.25, 0.3599], ["O", "4a", 0, 0, 0.2079], ["O", "4c", 0.4629, 0.25, 0.4771], ["O", "8d", 0.2975, 0.0626, 0.2906]], "relaxed_in": "r²SCAN+rVV10", "starting_structure": "a calculated one, made by putting other elements into a structure from the Materials Project or the Crystallography Open Database and relaxing it with the learned potential PET-OMat"}, "ground_state": {"method": "r²SCAN+rVV10", "program": "our DFT code", "energy_above_hull_meV_per_atom": 43, "magnetic_order": "none"}, "notes_on_the_results": {"notes": ["The remaining notes are on the crystal's structure and ground state.", "The crystal lies 43 meV per atom above another structure of this formula, one built by analogy with a form of YNO₄, in space group Pcca."]}, "run_times": {"this_property": ["Our DFT code, r²SCAN+rVV10 single point with Bader charges (12 atoms, 256 k-points): 22 s on 4 vCPUs (AMD EPYC)."]}}